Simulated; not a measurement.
{"formula": "Sc3SbP", "space_group": "Pmmn", "property": "Mössbauer parameters", "of": {"nucleus": "121Sb"}, "method": {"name": "r²SCAN", "program": "dft", "known_error": "In our tests its isomer shifts missed 16 measured ones by 0.5 mm/s on average, and its quadrupole couplings missed 83 measured ones of various elements, three of them Sb's, by 10% in the median."}, "notes": ["The parameters are for atoms at rest. Velocities are for the γ ray of 37.13 keV. The coupling is eQVzz, for the ground level's tabulated quadrupole moment Q of −543 mb (Stone, IAEA, INDC(NDS)-0833, 2021).", "The hyperfine field rests on the calculated magnetic order, leaves out its orbital and dipolar parts, and isn't given as a value. At Sb in Pd₂MnSb it was 15% too large (Phys. Rev. C 13, OSTI 7362589).", "The isomer shift is against InSb, from the density at the nucleus by a straight line that is fitted to the measured shifts of 16 sites. In our tests that line put InSb itself at +0.47 mm/s, and not at zero. How well it ranks similar crystals hasn't been tested.", "Spin–orbit coupling is left out, which can move the gradients at and beside Sb. In our tests it moved some heavy elements' by next to nothing, and Bi's in Bi₂Se₃ by over half.", "The gradients are those of the magnetic state, whose order, uneven filling of the orbitals or slight distortion can give a site a gradient or an asymmetry that the structure's symmetry forbids."], "caution": "The crystal's structure or ground state is in some doubt; see the notes after the results.", "values": {"sites": {"Sb": {"isomer_shift_mm_per_s": 1.68, "quadrupole_coupling_mm_per_s": -3.24, "Vzz_1e21_V_per_m2": 7.4, "asymmetry": 0.44, "Vzz_axis": "along b (towards a neighbouring Sc)", "contact_hyperfine_field_T": null}}}, "structure": {"origin_choice": 2, "cell": {"a": 4.038, "b": 6.217, "c": 8.7}, "sites": [["Sc", "2a", 0.25, 0.25, 0.0862], ["Sc", "4e", 0.25, 0.0045, 0.6601], ["Sb", "2b", 0.25, 0.75, 0.1525], ["P", "2a", 0.25, 0.25, 0.4073]], "relaxed_in": "r²SCAN", "starting_structure": "a calculated one from the Alexandria database"}, "ground_state": {"method": "r²SCAN", "program": "dft", "energy_above_hull_meV_per_atom": 62, "magnetic_order": "antiferromagnetic", "kind_of_order_is_decided_in_this_method": false}, "notes_on_the_results": {"notes": ["At Sb the calculation gives a contact hyperfine field of size 1.1 T.", "By Löwdin's projections, Sb's valence shell holds 1.57 s and 4.11 p electrons, of which the p orbital along the axis of Vzz holds 1.35 electrons, and the two across it 1.38 each on average. These counts move charge from anions to cations, so they compare only between sites with like neighbours, and to about 0.03 electron. In our tests an imbalance of under 0.2 electron followed the gradient poorly. In a few test crystals an s electron was worth about −19 mm/s of shift, and a p electron +1.", "The remaining notes are on the crystal's structure and ground state.", "The crystal's relaxation began in space group P2_1/m with 10 atoms in the primitive cell, and ended within 0.03 Å of the higher symmetry of space group Pmmn.", "The magnetic order is undecided, since the lowest states are too close to rank with confidence. DFT often gives a metal weak moments that the real one lacks, so this one's may not be real."]}, "run_times": {"this_property": ["r²SCAN single point with electric field gradients, 2 runs (20 atoms, spin-polarised): 59 s (210 k-points) and 1.9 min (400 k-points) on 16 vCPUs (AMD EPYC).", "r²SCAN single point (20 atoms, 192 k-points, spin-polarised): 78 s on 16 vCPUs (AMD EPYC).", "Together these used 67 vCPU-minutes."]}}